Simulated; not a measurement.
{"material": "amorphous Sn₇₉Zn₁₄In₇ oxide", "family": "amorphous oxide semiconductors", "design": {"base": "Sn", "second": "In", "second_percent": 7, "third": "Zn", "third_percent": 14, "fourth": null, "fourth_percent": 0}, "nominal_atomic_percent": {"In": 2.48, "O": 64.6, "Sn": 27.96, "Zn": 4.96}, "method": "One cell of this glass, which learned potentials quenched from the melt and DFT then relaxed. One cell's values scatter about the glass's. Springs kept the hot anions from pairing. So fast a quench leaves more disorder than a real glass has, and the composition may really crystallise or unmix. VASP then calculated the cells in r²SCAN+rVV10 at one k-point, without spin. A cell counts as relaxed if no force is over 0.15 eV/Å. A learned potential proposes how the ions follow a strain or a field, and directions in which it slides are pinned. That can leave one cell's modulus a fifth too high. The moduli are Voigt's averages, an upper bound. Neighbours are counted within 1.32 times the cation's usual distance to its three nearest anions, and their means are over the cations. The mean bond length averages each kind of bond's median. The formation energy is from the elements' crystals and molecules, whose runs had their own cutoff and k-meshes, with no correction. The electrons' responses are plain r²SCAN's. ε∞ is from our DFT code, by perturbation theory on a 3×3×3 mesh, with the cells as VASP had relaxed them. The ions' part of κ is VASP's, with Born charges from a finite field at one k-point. The spectrum is VASP's, of independent electrons on a 3×3×3 mesh, with the empty bands raised by HSE06's shift. Tauc's line is fitted where α is 30,000 to 200,000 per cm, and no gap is given where it ends well below the cells' lowest transitions. The index is at 633 nm, from our DFT code's ε∞, with that spectrum's dispersion.", "check_against_measurements": {"summary": "Against measurements on dense films and bulk glasses of oxides and oxynitrides, this method's mean error, and its root-mean-square error in a change, were: density 1% low and 5% (45 cases); Young's modulus 18% low and 21% (29 cases); index 1% high and 3% (34 cases); dielectric constant κ 3% low and 37% (76 cases); Tauc gap 13% low and 23% (31 cases, and 1 with no value). Over amorphous materials of all sorts, they were 1% high and 2% for 50 bond lengths, and 1% high and 13% for 53 coordination numbers. No formation energy or thermal conductivity was compared. Those cases had ε∞ from VASP's finite field at one k-point, so the index and κ with our DFT code's ε∞ haven't been compared with measurements.", "properties": {"density": {"bar": "met", "least_change_taken_as_resolved": "12%"}, "Young's modulus": {"bar": "missed, with an error in a change of 21% (23% among films), against a bar of 11% and 64% for predicting no change", "least_change_taken_as_resolved": "26%"}, "refractive index": {"bar": "missed, with an error in a change of 4.1% among films, against a bar of 3.5% and 19% for predicting no change", "least_change_taken_as_resolved": "7%"}, "dielectric constant κ": {"bar": "missed, with an error in a change of 37% (45% among films), against a bar of 15% and 90% for predicting no change", "least_change_taken_as_resolved": "57%"}, "mean bond length": {"bar": "missed, with an error in a change of 2.7% among films, against a bar of 2% and 22% for predicting no change", "least_change_taken_as_resolved": "4%"}, "mean coordination number": {"bar": "missed, with an error in a change of 13% (15% among films), against a bar of 10% and 69% for predicting no change", "least_change_taken_as_resolved": "17%"}}}, "atoms_in_the_cell": {"In": 4, "O": 65, "Sn": 27, "Zn": 5}, "density_g_per_cm3": 6.54, "youngs_modulus_gpa": 126.719, "mean_coordination": 5.639, "mean_bond_length_angstrom": 2.061, "formation_energy_ev_per_atom": -1.74, "static_dielectric_constant": 15.189, "refractive_index": 2.149, "bulk_modulus_gpa": 127.931, "shear_modulus_gpa": 47.463, "electronic_dielectric_constant": 4.356, "hse06_gap_between_levels_at_gamma_ev": 2.17, "failures": [], "structure_from_the_learned_potential": {"cubic_cell_side_angstrom": 10.859, "positions_angstrom": {"In": [[0.756, 1.036, 9.119], [7.457, 1.571, 10.642], [7.538, 1.669, 6.794], [3.146, 10.508, 4.043]], "O": [[3.598, 10.651, 6.097], [10.535, 5.305, 7.966], [0.437, 6.9, 5.128], [3.448, 1.754, 1.158], [4.175, 2.576, 5.718], [7.899, 7.888, 10.239], [9.67, 4.827, 4.003], [8.12, 5.777, 1.284], [2.17, 6.377, 2.661], [2.547, 7.18, 0.152], [5.907, 0.663, 7.421], [4.085, 5.327, 4.588], [7.275, 1.127, 1.922], [7.906, 2.333, 8.793], [6.323, 4.94, 5.897], [7.491, 5.016, 9.019], [5.127, 8.374, 9.475], [4.967, 5.362, 10.513], [6.408, 7.202, 4.238], [4.78, 3.097, 8.561], [7.615, 9.393, 7.744], [7.366, 8.909, 1.772], [0.006, 3.007, 9.054], [0.563, 1.411, 1.087], [2.194, 2.313, 7.392], [4.735, 6.035, 7.735], [3.0, 7.353, 5.896], [8.881, 0.631, 5.615], [1.364, 10.194, 10.35], [8.688, 3.465, 6.551], [2.603, 1.906, 9.776], [2.574, 4.982, 9.38], [1.266, 10.473, 7.563], [5.227, 0.032, 0.369], [8.412, 6.822, 6.069], [6.87, 1.997, 4.745], [9.866, 9.403, 0.328], [1.802, 4.563, 6.187], [3.867, 8.51, 3.739], [1.276, 9.697, 5.057], [0.314, 1.909, 5.716], [2.699, 10.124, 1.662], [7.528, 10.487, 10.099], [0.895, 8.563, 2.345], [9.805, 0.275, 8.299], [4.964, 8.147, 1.416], [5.764, 2.942, 0.313], [7.282, 9.817, 4.321], [2.637, 4.158, 0.981], [4.64, 3.044, 2.963], [1.696, 3.915, 3.774], [10.374, 8.191, 8.45], [9.96, 10.331, 3.129], [9.721, 9.05, 5.797], [9.195, 7.408, 3.151], [0.133, 4.11, 1.544], [5.066, 10.796, 3.243], [8.384, 3.382, 0.426], [2.16, 1.406, 3.676], [3.813, 10.63, 8.722], [2.435, 7.934, 8.48], [10.714, 6.82, 0.242], [5.64, 8.471, 6.343], [9.459, 2.272, 3.267], [7.146, 4.443, 3.276]], "Sn": [[2.521, 9.109, 6.833], [3.867, 6.779, 9.365], [5.28, 1.475, 1.995], [2.987, 8.115, 1.952], [4.956, 6.661, 5.813], [9.108, 3.91, 8.438], [2.098, 5.846, 4.638], [1.759, 2.676, 2.105], [6.289, 9.08, 0.068], [3.859, 3.477, 10.355], [8.033, 5.938, 4.318], [5.615, 3.604, 4.531], [8.995, 9.417, 9.182], [9.071, 3.949, 2.24], [6.875, 4.773, 0.058], [8.981, 7.655, 1.102], [1.276, 5.654, 0.966], [5.859, 8.88, 3.166], [4.082, 1.43, 7.494], [3.267, 0.145, 10.667], [0.416, 10.343, 1.461], [8.249, 0.706, 3.675], [10.64, 0.007, 6.298], [7.657, 8.699, 5.939], [10.673, 8.525, 4.066], [2.162, 2.667, 5.311], [1.362, 4.146, 8.058]], "Zn": [[0.922, 8.188, 9.777], [5.939, 4.519, 7.842], [9.826, 3.131, 5.037], [5.578, 9.658, 7.974], [10.25, 6.964, 6.918]]}}, "structure_relaxed_by_dft": {"cubic_cell_side_angstrom": 10.85, "positions_angstrom": {"In": [[0.762, 1.037, 9.111], [7.433, 1.577, 10.625], [7.541, 1.673, 6.787], [3.15, 10.497, 4.037]], "O": [[3.595, 10.639, 6.096], [10.528, 5.308, 7.973], [0.438, 6.889, 5.131], [3.428, 1.719, 1.192], [4.167, 2.574, 5.709], [7.885, 7.874, 10.235], [9.667, 4.833, 3.989], [8.103, 5.788, 1.295], [2.163, 6.365, 2.66], [2.551, 7.168, 0.147], [5.906, 0.668, 7.395], [4.08, 5.314, 4.581], [7.272, 1.143, 1.918], [7.894, 2.338, 8.782], [6.334, 4.944, 5.877], [7.485, 5.024, 9.024], [5.116, 8.376, 9.464], [4.965, 5.376, 10.5], [6.382, 7.174, 4.204], [4.78, 3.105, 8.541], [7.608, 9.4, 7.742], [7.364, 8.916, 1.772], [10.847, 3.003, 9.052], [0.556, 1.405, 1.091], [2.19, 2.301, 7.401], [4.736, 6.04, 7.715], [2.995, 7.343, 5.879], [8.873, 0.625, 5.608], [1.368, 10.186, 10.344], [8.69, 3.48, 6.551], [2.607, 1.924, 9.789], [2.571, 4.985, 9.364], [1.264, 10.452, 7.564], [5.228, 0.033, 0.37], [8.397, 6.819, 6.064], [6.858, 1.987, 4.736], [9.86, 9.395, 0.33], [1.8, 4.552, 6.189], [3.873, 8.493, 3.741], [1.272, 9.686, 5.05], [0.316, 1.901, 5.721], [2.703, 10.092, 1.659], [7.524, 10.485, 10.092], [0.894, 8.547, 2.347], [9.795, 0.276, 8.293], [4.965, 8.124, 1.408], [5.746, 2.949, 0.311], [7.285, 9.799, 4.315], [2.644, 4.15, 0.977], [4.622, 3.043, 2.958], [1.689, 3.904, 3.775], [10.362, 8.178, 8.451], [9.949, 10.32, 3.124], [9.721, 9.037, 5.804], [9.174, 7.408, 3.163], [0.135, 4.099, 1.534], [5.068, 10.777, 3.234], [8.377, 3.387, 0.417], [2.14, 1.393, 3.684], [3.811, 10.643, 8.727], [2.433, 7.932, 8.463], [10.705, 6.816, 0.258], [5.643, 8.466, 6.327], [9.457, 2.267, 3.267], [7.136, 4.425, 3.259]], "Sn": [[2.512, 9.096, 6.813], [3.865, 6.781, 9.344], [5.275, 1.473, 1.997], [2.992, 8.092, 1.953], [4.949, 6.66, 5.791], [9.096, 3.919, 8.443], [2.092, 5.829, 4.635], [1.76, 2.669, 2.106], [6.286, 9.076, 0.064], [3.861, 3.495, 10.331], [8.014, 5.92, 4.319], [5.604, 3.6, 4.522], [8.989, 9.41, 9.18], [9.068, 3.936, 2.236], [6.865, 4.783, 0.072], [8.972, 7.656, 1.111], [1.281, 5.643, 0.958], [5.861, 8.866, 3.161], [4.085, 1.433, 7.488], [3.266, 0.15, 10.668], [0.418, 10.329, 1.462], [8.247, 0.7, 3.664], [10.631, 0.004, 6.3], [7.661, 8.7, 5.941], [10.662, 8.51, 4.064], [2.157, 2.656, 5.314], [1.353, 4.139, 8.057]], "Zn": [[0.926, 8.183, 9.773], [5.949, 4.527, 7.821], [9.832, 3.143, 5.036], [5.572, 9.661, 7.963], [10.24, 6.96, 6.915]]}}, "run_times": ["r²SCAN response to a field in our DFT code, 4 runs (99 to 101 atoms): 29 to 36 s each on one H100."]}